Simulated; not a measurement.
{"formula": "FePd6Au3", "space_group": "P2_1/m", "property": "electric field gradients and quadrupole couplings", "method": {"name": "r²SCAN", "program": "our DFT code", "known_error": "These runs use our DFT code's usual PAW data, as the ground state did."}, "notes": ["The gradients are for atoms at rest. Vzz is the tensor's principal value of largest size. A coupling is the size of eQVzz/h, for the isotope's tabulated quadrupole moment Q (Stone, IAEA, INDC(NDS)-0833, 2021). A site's number counts its element's sites in the structure's order.", "Spin–orbit coupling is left out, which can move the gradients at and beside Au. In our tests it moved some heavy elements' by next to nothing, and Bi's in Bi₂Se₃ by over half.", "The gradients are those of the magnetic state, whose order, uneven filling of the orbitals or slight distortion can give a site a gradient or an asymmetry that the structure's symmetry forbids. Where it makes a site's atoms differ, the largest is given. An NQR line leaves out the hyperfine field of that order, which would split it.", "The remaining notes are on the crystal's structure and ground state.", "r²SCAN puts the magnetic metals Cr, Fe and Co too low in energy beside many of their compounds, so one that has been made can seem unstable, most of all where that element is among its competing phases.", "r²SCAN can give a metal moments that are too large, or that the real one lacks, and can choose the wrong order."], "caution": "Some of these results are doubtful; see the notes after them.", "values": {"sites": {"Fe": {"Vzz_1e21_V_per_m2": -0.98, "asymmetry": 0.61}, "Pd1": {"Vzz_1e21_V_per_m2": -3.01, "asymmetry": 0.96, "isotope": "105Pd", "quadrupole_coupling_size_MHz": 48.1, "highest_NQR_line_MHz": 12.8}, "Pd2": {"Vzz_1e21_V_per_m2": 2.91, "asymmetry": 0.06, "isotope": "105Pd", "quadrupole_coupling_size_MHz": 46.4, "highest_NQR_line_MHz": 13.9}, "Pd3": {"Vzz_1e21_V_per_m2": 0.78, "asymmetry": 0.56, "isotope": "105Pd", "quadrupole_coupling_size_MHz": 12.5, "highest_NQR_line_MHz": 3.56}, "Pd4": {"Vzz_1e21_V_per_m2": -2.93, "asymmetry": 0.88, "isotope": "105Pd", "quadrupole_coupling_size_MHz": 46.7, "highest_NQR_line_MHz": 12.6}, "Pd5": {"Vzz_1e21_V_per_m2": -1.65, "asymmetry": 0.33, "isotope": "105Pd", "quadrupole_coupling_size_MHz": 26.3, "highest_NQR_line_MHz": 7.72}, "Pd6": {"Vzz_1e21_V_per_m2": 3.23, "asymmetry": 0.28, "isotope": "105Pd", "quadrupole_coupling_size_MHz": 51.6, "highest_NQR_line_MHz": 15.2}, "Au1": {"Vzz_1e21_V_per_m2": 2.71, "asymmetry": 0.06, "Vzz_axis": "towards a neighbouring Pd", "isotope": "197Au", "quadrupole_coupling_size_MHz": 35.9, "highest_NQR_line_MHz": 17.9}, "Au2": {"Vzz_1e21_V_per_m2": -3.13, "asymmetry": 0.99, "isotope": "197Au", "quadrupole_coupling_size_MHz": 41.4, "highest_NQR_line_MHz": 23.9}, "Au3": {"Vzz_1e21_V_per_m2": -0.97, "asymmetry": 0.12, "Vzz_axis": "at 48° to its shortest bond (to Pd)", "isotope": "197Au", "quadrupole_coupling_size_MHz": 12.9, "highest_NQR_line_MHz": 6.46}}}, "structure": {"cell": {"a": 8.691, "b": 4.008, "c": 8.901, "beta": 92.1}, "sites": [["Fe", "2e", 0.0571, 0.25, 0.3855], ["Pd", "2e", 0.1289, 0.25, 0.6796], ["Pd", "2e", 0.3407, 0.25, 0.3014], ["Pd", "2e", 0.5515, 0.25, 0.8999], ["Pd", "2e", 0.7757, 0.25, 0.5065], ["Pd", "2e", 0.8506, 0.25, 0.8014], ["Pd", "2e", 0.9533, 0.25, 0.1078], ["Au", "2e", 0.2469, 0.25, 0.9957], ["Au", "2e", 0.4482, 0.25, 0.5975], ["Au", "2e", 0.6538, 0.25, 0.207]], "relaxed_in": "r²SCAN", "starting_structure": "a guess, made by putting other elements into another crystal's structure, and relaxing or resizing it with learned potentials"}, "ground_state": {"method": "r²SCAN", "program": "our DFT code", "energy_above_hull_meV_per_atom": 6, "magnetic_order": "ferromagnetic"}, "notes_on_the_results": {"notes": ["At Au1, a coarser mesh of k-points changes the gradient by 6%.", "At Au2, a coarser mesh of k-points changes the gradient by 6%.", "At Au3, a coarser mesh of k-points changes the gradient by 18%.", "By Löwdin's projections in our DFT code, Au1's d orbitals hold 9.72 electrons, and dxy + dx²−y² − (dxz + dyz)/2 − dz² is 0.00, with z along the axis of Vzz; Au2's d orbitals hold 9.73 electrons, and dxy + dx²−y² − (dxz + dyz)/2 − dz² is +0.01, with z along the axis of Vzz; Au3's d orbitals hold 9.73 electrons, and dxy + dx²−y² − (dxz + dyz)/2 − dz² is +0.01, with z along the axis of Vzz. These counts move charge from anions to cations, so they compare only between sites with like neighbours, and to about 0.03 electron. A positive imbalance makes Vzz more positive, but uneven p orbitals, which aren't counted, often outweigh it.", "The gradient at Pd1, Pd2, Pd3, Pd4, Pd5 and Pd6 is what is left of large parts that cancel. In our repeats of gradients over 0.3 × 10²¹ V/m² that passed our other checks, our DFT code's and VASP's sizes differed by over a quarter at 3 of 36 sites of Pd.", "The gradient at Au1, Au2 and Au3 is less sure than the known error says. Those of linear gold(I) were 11 to 38% too small, and those of square-planar gold(III) up to 1.9 mm/s off, most of all where the measured one is near zero.", "At Fe, Pd1, Pd2, Pd3, Pd4, Pd5 and Pd6, a coarser mesh of k-points may change the gradient by up to a quarter, or by 0.04 × 10²¹ V/m² where it is small.", "Where the asymmetry is near 1, Vzz's sign and axis say little."]}, "run_times": {"this_property": ["Our DFT code, r²SCAN single point with electric field gradients (20 atoms, 616 k-points, spin-polarised): 2.0 min on 16 vCPUs (Intel Xeon).", "Our DFT code, r²SCAN single point with electric field gradients on a coarser k-mesh as a check (20 atoms, 300 k-points, spin-polarised): 3.3 min on 16 vCPUs (Intel Xeon).", "Our DFT code, r²SCAN single point (20 atoms, 288 k-points, spin-polarised): 3.2 min on 16 vCPUs (Intel Xeon).", "Together these used 2.3 vCPU-hours."]}}